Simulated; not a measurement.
{"formula": "BaSi2", "space_group": "P-3m1", "property": "orbital make-up of the electronic states", "method": {"name": "r²SCAN, with Löwdin's projections of the states", "program": "our DFT code", "known_error": "In our tests on 61 crystals, our DFT code and VASP agreed within 0.05 eV on a centre and 1 point on a share nine times in ten, but another choice of orbitals often changes a share by 10 to 60% of itself, and typically moves a centre by 0.1 eV, or by 0.3 for an early metal's d and 0.7 for a metal's p."}, "notes": ["Our DFT code projects the states on free atoms' orbitals, made orthogonal by Löwdin's method, and our own script averages over energy, so counts and shares are approximate.", "A shell's centre is the mean energy of the middle 80% of its filled states, over all its element's atoms, and its marks are the means around their 10% and 90% points. Its count includes its share of the bonds, so a formally empty shell has one too.", "Energies are from the Fermi level, and states are counted down to −17 eV. A shell may have gaps between its marks, so its centre is a mean and needn't be a level. Weight in a distant band can pull a mark far out, and the centre too.", "Densities of states are of both spins, and are converged to about 5%, except beside narrow peaks and in dips. Those at the Fermi level are averaged over about 0.1 eV, so beside a steep edge they take in its tail.", "The rest of the states lies in shells that aren't named, such as most elements' outer s, or in no orbital, as between the atoms. Most metals' empty p shells aren't projected on, so their neighbours' counts and shares take in part of that weight.", "The empty d shell of Ba is projected on for the shares, and not for the counts.", "The d shell of Ba is wide enough to take in part of the neighbours' states, so its weight at the Fermi level can be too high.", "These states are calculated without spin–orbit coupling, which would split Ba 5p.", "The remaining notes are on the crystal's structure and ground state.", "The measured crystal that matches it was made under high pressure, and may be only metastable at normal pressure.", "A real form can lie above another if it is made at high pressure or temperature. DFT can also misrank two forms, as r²SCAN puts rutile above anatase, and hcp Co above bcc."], "caution": "The crystal's structure or ground state is in some doubt; see the notes after the results.", "values": {"filled_shells": {"Ba 5p": {"electrons_per_atom": 5.9, "centre_eV": -13.82, "lower_mark_eV": -14.2, "upper_mark_eV": -12.8}, "Si 3p": {"electrons_per_atom": 3.2, "centre_eV": -3.48, "lower_mark_eV": -8.6, "upper_mark_eV": -1.0}}, "states_at_the_fermi_level_per_eV_per_atom": 0.28, "mean_states_per_eV_per_atom_in_ranges_from_the_fermi_level": {"−1.5 to 0 eV": 0.36, "−0.3 to 0 eV": 0.31, "0 to 0.3 eV": 0.24, "0 to 1.5 eV": 0.36}, "shares_at_the_fermi_level_percent": {"Si 3p": 43, "Ba 5d": 38, "the rest": 19}, "states_at_the_fermi_level_per_eV_per_atom_of_its_element": {"Ba 5d": 0.32, "Si 3p": 0.18}}, "structure": {"cell": {"a": 4.058, "c": 5.37}, "sites": [["Ba", "1a", 0, 0, 0], ["Si", "2d", "1/3", "2/3", 0.4365]], "relaxed_in": "r²SCAN", "starting_structure": "a measured one from the Crystallography Open Database"}, "ground_state": {"method": "r²SCAN", "program": "our DFT code", "energy_above_hull_meV_per_atom": 31, "magnetic_order": "none"}, "notes_on_the_results": {"notes": ["Within 1.5 eV of the Fermi level the density of states, per eV and atom and averaged over about 0.1 eV, is highest (0.49) at +1.25 eV. Within 1.5 eV of the Fermi level it is lowest (0.23) at +0.25 eV.", "The remaining notes are on the crystal's structure and ground state.", "The crystal lies 31 meV per atom above another structure of this formula, one from the Materials Project in space group Pnma."]}, "run_times": {"this_property": ["Our DFT code, r²SCAN single point with density of states, 2 runs (3 atoms, 700 k-points, 4,332-point k-mesh for the density of states): 12 to 14 s each on 4 vCPUs (AMD EPYC).", "Of these, the runs added for the analysis of the shells (methods run: r²SCAN) used 48 vCPU-seconds.", "Of these, the runs added for the analysis of the Fermi level (methods run: r²SCAN) used 56 vCPU-seconds.", "A calculation may also rest on runs that weren't added for it."]}}